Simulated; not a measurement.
{"formula": "K3P", "space_group": "P6_3/mmc", "property": "spin–orbit splittings at the band edges", "method": {"name": "r²SCAN with spin–orbit coupling", "program": "dft", "known_error": "In our tests on 11 semiconductors with no atom heavier than tellurium, r²SCAN's split-off energies were typically 5% under the measured ones (in Carrier and Wei, arXiv:cond-mat/0403409), while its gaps are usually too narrow, and its spin splittings have had only one test against measurement (Sakano et al., arXiv:1205.3005)."}, "notes": ["The bands, and so the gap, were made self-consistent with spin–orbit coupling, with no atom moved.", "The crystal has an inversion, which with time reversal keeps every level twofold, so no band's spins are split."], "caution": "The crystal's structure or ground state is in some doubt; see the notes after the results.", "values": {"r²SCAN_gap_without_the_coupling_eV": 0.64, "r²SCAN_gap_with_the_coupling_eV": 0.64, "valence_top_at": "M", "conduction_bottom_at": "Γ", "valence_spin_splitting_meV": 0, "valence_spin_splitting_coefficient_α_eV_Å": 0, "conduction_spin_splitting_meV": 0, "conduction_spin_splitting_coefficient_α_eV_Å": 0}, "structure": {"cell": {"a": 5.636, "c": 9.96}, "sites": [["K", "2b", 0, 0, 0.25], ["K", "4f", "1/3", "2/3", 0.5814], ["P", "2c", "1/3", "2/3", 0.25]], "relaxed_in": "r²SCAN+rVV10", "starting_structure": "a calculated one from the Materials Project"}, "ground_state": {"method": "r²SCAN+rVV10", "program": "dft", "energy_above_hull_meV_per_atom": 0, "magnetic_order": "none"}, "notes_on_the_results": {"notes": ["Without the coupling, the valence edge at M has three levels within 189 meV. With it, the second pair of levels there lies 86 meV lower than the first, and the third 190 meV lower. The closest fit to one threefold level has a split-off energy of 22 meV. That doesn't count as a value, since unrelated levels can fit so small an energy by chance.", "Without the coupling, the conduction edge isn't a threefold level that lies clear of the other bands, so it gets no split-off energy.", "The remaining notes are on the crystal's structure and ground state.", "At its size, the gap in r²SCAN+rVV10 is typically 20 to 40% too narrow, by our tests, and can be under half the real one."]}, "run_times": {"this_property": ["r²SCAN single point, 2 runs (8 atoms): 5 s (48 k-points) and 7 s (196 k-points) on 4 vCPUs (AMD EPYC).", "r²SCAN single point with band energies, 2 runs (8 atoms, 144 k-points): 6 s (bands at 8 k-points) and 10 s (bands at 65 k-points) on 4 vCPUs (AMD EPYC).", "r²SCAN+SOC single point with band energies (8 atoms, 75 k-points, with a search for the band edges over many further k-points): 6 s on 16 vCPUs (AMD EPYC).", "Together these used 3.5 vCPU-minutes."]}}